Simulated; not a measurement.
{"material": "amorphous SiO₂/largely crystalline HfO₂ with an oxide layer of 75% Al and 25% W", "family": "dipole layers between amorphous silica and largely crystalline hafnia", "design": {"dopant": "W", "codopant": "Al", "share": 75}, "added_cations_1e14_per_cm2": {"Al": 5.44, "W": 1.81}, "method": "Learned potentials made this structure. NEP89 quenched the two films, and PET-MAD relaxed them, and then, with every mass set to 25 u, melted the middle of the stack at 5000 K, held it at 3200 K for 4.5 ps, cooled it to 1400 K in 9 ps and then to 100 K, and relaxed it. r²SCAN at 500 eV (PAW, Γ point, dipole correction) then relaxed it for up to 12 steps, towards 0.12 eV/Å. Atoms tagged 0 stayed where the potentials put them, and those tagged 2 moved as one body. The undoped stacks' and crystalline oxides' values were calculated beforehand in the DFT code, with the same PAW files. A threshold shift is the vacuum step of a blank, which is the same stack with a layer of HfO₂, less this stack's.", "check_against_measurements": "This method missed its check: for six elements, differences between mean shifts were 0.32 V off, where 0.25 was allowed and predicting no change gives 0.44. That supports a large change's direction, and not its size. The other quantities are unchecked. Measured with Al alone, in other stacks: +40 mV for each 10¹⁴/cm² (Suarez-Segovia et al., IEEE Electron Device Letters), and +0.12 V for 0.56 nm of its oxide (Zheng et al., IEEE Transactions on Electron Devices, 2022). No measured shift was compared for W.", "limits": "There is no silicon channel, gate metal or fixed charge, and the layer was put at the interface by hand. The potentials have no explicit long-range electrostatics. PET-MAD's energies favour large dipoles more than r²SCAN's do, so it probably exaggerates differences between layers. The slab's free faces can set its gap. The melt's height is fixed by an assumed volume for each oxide, which the added thickness mostly repeats.", "note": "This is one small glass. Its step scatters from glass to glass by 0.6 to 1.2 V, depending on the layer, so only the mean of many is a prediction. A state's shares are as the DFT code divides it among the atoms, and another division would give other shares.", "zero_of_the_shifts": "The blank only adds HfO₂ to HfO₂, which should shift nothing, yet its vacuum step lies 0.26 ± 0.05 V from that of the stack with no layer, for an unknown cause. So the zero of these shifts is unsure by about that much, and those from the blank were mostly more negative than the measured ones.", "threshold_shift_of_all_cells_V": {"mean": 0.065, "standard_error": 0.077, "cells": 125, "mean_from_the_stack_with_no_layer": 0.329}, "r2SCAN": {"vacuum_step_hafnia_less_silica_eV": -1.461, "slab_gap_eV": 3.446, "highest_filled_state_shares": {"O": 0.94, "Si": 0.01, "Hf": 0.04, "Al": 0.01, "W": 0.0}, "lowest_empty_state_shares": {"O": 0.4, "Si": 0.01, "Hf": 0.04, "Al": 0.01, "W": 0.54}, "threshold_shift_V": 0.577, "largest_force_left_eV_per_angstrom": 0.113, "dopants": {"Al": {"effective_coordination_number": 3.83, "oxygen_bond_angstrom": 1.765, "share_of_its_oxygens_on_Si": 0.32, "share_of_its_oxygens_on_Hf": 0.59}, "W": {"effective_coordination_number": 4.91, "oxygen_bond_angstrom": 1.873, "share_of_its_oxygens_on_Si": 0.1, "share_of_its_oxygens_on_Hf": 0.7}}, "Si_O_Si_bridges": 43, "oxygens_on_one_Si": 10, "O_O_bonds": 0}, "structure_from_the_learned_potentials": {"cell_angstrom": [10.5, 10.5, 29.0], "elements": "O Si O O O O Si O O O Si O O Si O O Si Si Si O O Si O O O Si Si O Si O O O Si O O Si Si O O Si O Si O Si O O O O Si Si O O Si O O Si O O Si O O O O O O O Si O O O Si O O O Hf O O O O O Hf O O Hf O O Hf O O O Hf O O O Hf O O O Hf O Hf O O O O O O O O O O O Hf O O Hf Hf Hf O O Hf O O Hf Hf Hf Hf Hf Hf Hf O O O Hf Hf Hf O O O O O O Hf O Al O O W O O O Al Al O O Al O O O Al O Al O O O O W", "tags": "01001000101100110111010010110011010010011000100000010010000101110110111111221222111211221221211221211122211212222211212222212122211111112111121211111111111111111111111", "positions_angstrom": [[7.891, 5.193, 6.361], [9.206, 1.45, 10.552], [6.822, 0.282, 8.091], [1.609, 0.13, 8.041], [1.892, 1.453, 10.282], [0.536, 1.276, 5.92], [8.693, 3.921, 7.025], [8.406, 7.182, 8.062], [3.547, 0.73, 11.973], [0.491, 7.145, 7.954], [8.277, 5.117, 9.878], [7.805, 1.866, 9.88], [2.058, 3.404, 5.411], [9.74, 7.282, 9.001], [9.58, 6.13, 10.142], [7.112, 9.012, 10.004], [4.563, 2.6, 8.3], [1.996, 0.583, 11.648], [2.284, 8.121, 11.414], [6.896, 5.944, 9.787], [5.439, 8.671, 7.794], [8.542, 9.06, 10.809], [3.94, 5.146, 5.272], [1.858, 6.798, 5.682], [2.359, 7.722, 9.838], [4.308, 0.776, 5.971], [5.68, 6.162, 10.876], [1.197, 1.263, 12.88], [6.03, 9.64, 8.944], [7.02, 7.79, 5.888], [5.534, 9.562, 13.427], [7.14, 0.936, 14.498], [7.302, 1.797, 8.357], [9.719, 8.706, 9.72], [4.41, 7.724, 5.526], [0.564, 7.515, 6.358], [5.047, 8.022, 13.129], [9.622, 7.086, 5.73], [4.414, 2.258, 5.222], [4.781, 1.122, 11.027], [8.95, 0.047, 11.293], [1.221, 1.483, 8.844], [6.127, 2.892, 8.397], [3.434, 6.524, 6.008], [10.43, 8.67, 19.733], [3.928, 3.719, 7.345], [5.436, 10.142, 5.614], [4.317, 1.161, 7.562], [8.194, 6.815, 6.482], [3.628, 3.622, 5.756], [8.135, 2.38, 7.073], [2.797, 5.075, 9.663], [0.884, 2.815, 6.34], [3.536, 6.479, 7.618], [10.146, 1.413, 9.227], [1.424, 10.497, 6.419], [8.848, 4.271, 8.586], [2.868, 0.084, 5.683], [5.616, 8.594, 6.177], [7.965, 4.311, 11.179], [0.703, 9.109, 6.101], [3.623, 8.165, 12.304], [5.867, 1.379, 12.193], [5.006, 10.465, 9.924], [10.112, 3.799, 6.252], [4.23, 2.491, 10.009], [3.299, 6.532, 9.212], [1.507, 2.741, 7.856], [4.691, 6.967, 9.886], [8.722, 8.046, 12.044], [5.726, 0.659, 13.756], [1.543, 9.573, 11.466], [2.633, 6.296, 15.895], [8.261, 9.05, 18.654], [10.119, 0.623, 22.248], [8.371, 10.006, 21.962], [10.413, 3.068, 19.004], [6.619, 9.684, 23.773], [8.37, 7.283, 21.769], [8.366, 2.033, 21.762], [8.442, 7.261, 19.508], [4.29, 1.148, 17.686], [7.5, 3.783, 13.826], [4.868, 8.537, 23.35], [8.929, 0.93, 17.914], [4.942, 7.163, 14.477], [1.368, 8.539, 23.354], [1.367, 4.76, 21.964], [10.366, 7.349, 14.612], [4.868, 10.008, 21.959], [8.368, 3.284, 23.348], [8.504, 3.869, 16.742], [8.369, 4.758, 21.962], [6.112, 3.059, 16.364], [1.371, 1.814, 19.624], [3.119, 1.992, 23.718], [3.123, 7.243, 23.726], [1.298, 0.276, 18.287], [6.618, 5.872, 22.253], [3.164, 0.659, 20.131], [10.039, 6.776, 12.802], [10.076, 0.767, 20.17], [4.866, 4.759, 21.963], [6.615, 7.244, 23.721], [6.617, 1.992, 23.716], [1.544, 5.239, 18.535], [4.92, 4.834, 11.421], [4.864, 7.284, 21.766], [2.016, 8.066, 18.027], [4.866, 2.033, 21.762], [10.115, 1.991, 23.721], [1.368, 10.008, 21.961], [3.118, 0.623, 22.247], [1.365, 7.286, 21.772], [3.992, 8.778, 16.485], [9.829, 4.794, 18.018], [8.37, 8.536, 23.352], [3.486, 4.76, 18.486], [3.117, 9.685, 23.774], [1.365, 2.035, 21.764], [4.867, 3.284, 23.348], [10.12, 9.683, 23.777], [10.116, 7.241, 23.73], [1.236, 7.025, 19.541], [10.118, 5.874, 22.256], [4.735, 1.889, 19.578], [1.366, 3.286, 23.35], [6.62, 0.621, 22.246], [3.117, 5.874, 22.255], [8.456, 2.024, 19.607], [9.981, 5.941, 20.15], [7.875, 3.822, 19.195], [6.616, 1.165, 20.01], [6.685, 4.561, 17.702], [3.338, 9.681, 18.034], [0.785, 7.232, 16.349], [6.617, 4.432, 23.776], [3.386, 6.275, 20.0], [10.145, 4.706, 12.867], [2.935, 3.121, 19.551], [4.946, 5.933, 17.37], [10.117, 4.431, 23.778], [7.922, 2.611, 15.239], [3.116, 4.432, 23.778], [4.265, 7.1, 16.061], [3.297, 3.614, 16.684], [9.853, 2.609, 14.271], [0.793, 3.065, 13.159], [0.411, 5.09, 16.263], [4.589, 1.356, 14.707], [1.274, 7.07, 12.097], [4.917, 7.313, 19.982], [4.528, 2.234, 16.231], [6.022, 7.177, 12.11], [4.541, 8.809, 19.266], [3.449, 4.087, 10.902], [10.212, 6.88, 17.976], [5.255, 3.754, 18.944], [6.532, 6.585, 20.072], [8.654, 3.686, 12.567], [10.356, 9.182, 16.801], [2.064, 4.606, 15.863], [1.87, 3.617, 14.452], [9.706, 2.489, 11.682], [7.997, 6.066, 17.958], [2.075, 3.584, 11.9], [9.91, 9.916, 18.346]]}, "structure_after_r2SCAN": {"cell_angstrom": [10.5, 10.5, 29.0], "elements": "O Si O O O O Si O O O Si O O Si O O Si Si Si O O Si O O O Si Si O Si O O O Si O O Si Si O O Si O Si O Si O O O O Si Si O O Si O O Si O O Si O O O O O O O Si O O O Si O O O Hf O O O O O Hf O O Hf O O Hf O O O Hf O O O Hf O O O Hf O Hf O O O O O O O O O O O Hf O O Hf Hf Hf O O Hf O O Hf Hf Hf Hf Hf Hf Hf O O O Hf Hf Hf O O O O O O Hf O Al O O W O O O Al Al O O Al O O O Al O Al O O O O W", "tags": "01001000101100110111010010110011010010011000100000010010000101110110111111221222111211221221211221211122211212222211212222212122211111112111121211111111111111111111111", "positions_angstrom": [[7.891, 5.193, 6.361], [9.202, 1.435, 10.553], [6.822, 0.282, 8.091], [1.609, 0.13, 8.041], [1.924, 1.401, 10.265], [0.536, 1.276, 5.92], [8.693, 3.921, 7.025], [8.406, 7.182, 8.062], [3.594, 0.729, 11.977], [0.491, 7.145, 7.954], [8.283, 5.109, 9.867], [7.815, 1.89, 9.877], [2.058, 3.404, 5.411], [9.74, 7.282, 9.001], [9.577, 6.13, 10.138], [7.114, 9.009, 10.006], [4.563, 2.6, 8.3], [2.052, 0.542, 11.627], [2.333, 8.056, 11.413], [6.869, 5.846, 9.679], [5.439, 8.671, 7.794], [8.543, 9.044, 10.817], [3.94, 5.146, 5.272], [1.858, 6.798, 5.682], [2.396, 7.721, 9.824], [4.308, 0.776, 5.971], [5.696, 6.089, 10.805], [1.223, 1.207, 12.837], [6.03, 9.64, 8.944], [7.02, 7.79, 5.888], [5.624, 9.457, 13.308], [7.291, 0.755, 14.396], [7.302, 1.797, 8.357], [9.718, 8.705, 9.719], [4.41, 7.724, 5.526], [0.564, 7.515, 6.358], [5.146, 7.914, 13.054], [9.622, 7.086, 5.73], [4.414, 2.258, 5.222], [4.812, 1.1, 11.008], [8.943, 0.037, 11.292], [1.221, 1.483, 8.844], [6.127, 2.892, 8.397], [3.434, 6.524, 6.008], [10.673, 8.507, 19.607], [3.928, 3.719, 7.345], [5.436, 10.142, 5.614], [4.317, 1.161, 7.562], [8.194, 6.815, 6.482], [3.628, 3.622, 5.756], [8.135, 2.38, 7.073], [2.782, 5.06, 9.649], [0.884, 2.815, 6.34], [3.536, 6.479, 7.618], [10.153, 1.418, 9.24], [1.424, 10.497, 6.419], [8.848, 4.271, 8.586], [2.868, 0.084, 5.683], [5.616, 8.594, 6.177], [7.992, 4.406, 11.238], [0.703, 9.109, 6.101], [3.671, 8.027, 12.308], [5.957, 1.296, 12.126], [4.98, 10.438, 9.904], [10.112, 3.799, 6.252], [4.243, 2.468, 10.0], [3.299, 6.509, 9.201], [1.507, 2.741, 7.856], [4.704, 6.926, 9.853], [8.749, 8.026, 12.047], [5.864, 0.536, 13.666], [1.629, 9.519, 11.503], [2.864, 6.157, 15.784], [8.515, 8.887, 18.5], [10.388, 0.447, 22.112], [8.64, 9.831, 21.825], [10.665, 2.896, 18.88], [6.888, 9.509, 23.636], [8.639, 7.107, 21.633], [8.636, 1.857, 21.625], [8.718, 7.111, 19.374], [4.524, 0.99, 17.578], [7.614, 3.594, 13.865], [5.137, 8.361, 23.214], [9.177, 0.771, 17.772], [5.141, 7.026, 14.382], [1.637, 8.363, 23.217], [1.636, 4.584, 21.827], [10.509, 7.233, 14.537], [5.137, 9.832, 21.822], [8.637, 3.108, 23.211], [8.729, 3.678, 16.679], [8.638, 4.582, 21.825], [6.332, 2.86, 16.337], [1.631, 1.65, 19.492], [3.389, 1.816, 23.581], [3.392, 7.067, 23.59], [1.55, 0.123, 18.153], [6.888, 5.696, 22.116], [3.42, 0.489, 20.001], [10.064, 6.707, 12.752], [10.336, 0.587, 20.031], [5.135, 4.584, 21.826], [6.884, 7.068, 23.584], [6.886, 1.816, 23.579], [1.804, 5.078, 18.395], [4.919, 4.786, 11.376], [5.134, 7.108, 21.63], [2.257, 7.915, 17.908], [5.135, 1.857, 21.625], [10.384, 1.815, 23.584], [1.637, 9.832, 21.824], [3.387, 0.447, 22.11], [1.634, 7.11, 21.635], [4.235, 8.636, 16.367], [10.083, 4.633, 17.904], [8.639, 8.36, 23.216], [3.741, 4.589, 18.38], [3.386, 9.509, 23.637], [1.634, 1.86, 21.627], [5.136, 3.108, 23.211], [10.389, 9.507, 23.64], [10.385, 7.065, 23.593], [1.497, 6.864, 19.411], [10.387, 5.698, 22.119], [5.0, 1.722, 19.454], [1.636, 3.11, 23.213], [6.889, 0.445, 22.109], [3.386, 5.698, 22.118], [8.714, 1.863, 19.479], [10.25, 5.771, 20.016], [8.119, 3.66, 19.128], [6.882, 0.993, 19.872], [6.946, 4.4, 17.628], [3.582, 9.524, 17.916], [1.008, 7.095, 16.227], [6.886, 4.256, 23.639], [3.647, 6.106, 19.879], [10.191, 4.631, 12.915], [3.192, 2.95, 19.438], [5.191, 5.784, 17.27], [10.387, 4.256, 23.641], [8.106, 2.381, 15.221], [3.385, 4.256, 23.641], [4.496, 6.949, 15.974], [3.521, 3.463, 16.579], [10.032, 2.463, 14.344], [0.852, 3.007, 13.16], [0.638, 4.959, 16.151], [4.742, 1.236, 14.623], [1.287, 6.997, 12.026], [5.181, 7.139, 19.845], [4.734, 2.09, 16.145], [6.106, 7.104, 12.002], [4.764, 8.633, 19.153], [3.438, 4.056, 10.868], [10.472, 6.732, 17.862], [5.506, 3.595, 18.861], [6.792, 6.412, 19.931], [8.687, 3.659, 12.554], [10.602, 9.047, 16.661], [2.291, 4.473, 15.774], [2.052, 3.484, 14.375], [9.705, 2.464, 11.694], [8.276, 5.892, 17.848], [2.062, 3.546, 11.84], [10.162, 9.756, 18.214]]}, "run_times": ["melt and quench of 2 cells with the learned potential PET-MAD, 64 runs (167 atoms): 2,477 to 5,431 s each on 4 vCPUs (AMD EPYC, Intel Xeon).", "r²SCAN relaxation, 128 runs (167 atoms): 90 to 1,024 s each on 16 vCPUs (AMD EPYC, Intel Xeon).", "HSE06 single point, 4 runs (167 atoms): 403 to 511 s each on 16 vCPUs (AMD EPYC)."]}